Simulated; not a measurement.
{"formula": "ZnMnSnS4", "space_group": "Imma", "property": "magnetic ground state among collinear orders", "method": {"name": "r²SCAN", "program": "dft", "known_error": "On metals of V to Ni other than oxides and halides in our tests, it told rightly whether a magnet has a net moment or is an antiferromagnet in 82 of 96, made strong magnets' net moments 14% too large on average, and gave moments to 13 of 22 that have no magnetic order. Its competing phases and elements may have used any of our builds. Put on one zero, their energies agreed within 0.13 meV per atom in nine of ten, but about one magnetic run in fifty ended in another state."}, "notes": ["The moments are spins alone, and a site's is that within a sphere whose radius is about 0.4 of its atom's shortest bond.", "The values with spin–orbit coupling rest on a further run, with no atom moved and the spins started along c. All the others leave it out.", "Plain r²SCAN's moments in the antiferromagnetic metals that we tested were about right where the measured ones are large, but 1 to 2 μB too high where those are about 2 μB or less. Plain r²SCAN also gives moments, small or large, to many metals that have no magnetic order."], "caution": "Some of these results are doubtful; see the notes after them.", "structure": {"cell": {"a": 7.331, "b": 7.509, "c": 10.415}, "sites": [["Zn", "4e", 0, 0.25, 0.6458], ["Mn", "4c", 0.25, 0.25, 0.25], ["Sn", "4a", 0, 0, 0], ["S", "8h", 0, 0.0158, 0.2421], ["S", "8i", 0.2454, 0.25, 0.0031]], "relaxed_in": "r²SCAN", "starting_structure": "a calculated one from the Alexandria database"}, "values": {"magnetic_order": "antiferromagnetic", "kind_of_order_is_decided_in_this_method": true, "net_moment_μB_per_formula_unit": 0.0, "site_moments_μB": {"Mn": [4.3, -4.3]}, "with_spin_orbit": {"sizes_of_spin_moments_μB": {"Mn": 4.29}}, "without_it_on_the_same_k_points": {"sizes_of_spin_moments_μB": {"Mn": 4.29}}, "list_of_orders": [{"order": "the ground state's order (spins opposed in all of the Mn–Mn pairs at 3.66 Å, none at 6.44 Å and none at 7.49 Å)", "energy_meV_per_magnetic_atom": -12.3}, {"order": "spins opposed in none of the Mn–Mn pairs at 3.66 Å, all at 6.44 Å and none at 7.49 Å", "energy_meV_per_magnetic_atom": -12.2}, {"order": "spins opposed in none of the Mn–Mn pairs at 3.66 Å, half at 6.44 Å and all at 7.49 Å", "energy_meV_per_magnetic_atom": -10.3}, {"order": "spins opposed in half of the Mn–Mn pairs at 3.66 Å, half at 6.44 Å and all at 7.49 Å", "energy_meV_per_magnetic_atom": -9.0}, {"order": "parallel spins", "energy_meV_per_magnetic_atom": 0}]}, "ground_state": {"method": "r²SCAN", "program": "dft", "energy_above_hull_meV_per_atom": 41}, "notes_on_the_results": {"notes": ["By their coarse meshes of k-points, the list's energies can be several meV off.", "Spins are opposed in all of the Mn–Mn pairs at 3.67 Å. The spins form alternating (100) layers, 3.7 Å apart.", "This is the lowest state found from eight collinear starts. The list's distances and energies, per Mn, are from rougher runs with fewer k-points, on the structure relaxed from parallel spins. With the two compared states relaxed and with the full k-points, this state lies 14.9 meV per Mn below parallel spins. The list leaves out further states, from −8.4 up.", "The ground state's bands, in r²SCAN, touch or overlap only slightly, and that functional can close a real gap."]}}